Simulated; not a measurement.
{"formula": "W3MoTe2Se2S4", "space_group": "P3m1", "property": "band gap", "method": {"name": "HSE06, without phonons or spin–orbit coupling, but for the values that name the coupling", "program": "dft", "known_error": "In our tests HSE06 closed several narrow gaps, of up to 0.3 eV, and an optical one of 0.75 eV. A zero can also be false where the real crystal has a lower symmetry."}, "notes": ["The calculation keeps the crystal's symmetry, so it could miss a gap that needs orbitals or charges to order, or atoms to pair."], "caution": "The crystal's structure or ground state is in some doubt; see the notes after the results.", "structure": {"cell": {"a": 3.287, "c": 26.172}, "sites": [["W", "1a", 0, 0, 0], ["W", "1a", 0, 0, 0.4989], ["W", "1b", "1/3", "2/3", 0.7422], ["Mo", "1b", "1/3", "2/3", 0.2565], ["Te", "1b", "1/3", "2/3", 0.0729], ["Te", "1b", "1/3", "2/3", 0.9272], ["Se", "1b", "1/3", "2/3", 0.4351], ["Se", "1b", "1/3", "2/3", 0.5627], ["S", "1a", 0, 0, 0.1983], ["S", "1a", 0, 0, 0.3145], ["S", "1a", 0, 0, 0.6839], ["S", "1a", 0, 0, 0.8005]], "relaxed_in": "r²SCAN+rVV10", "starting_structure": "a calculated one from the Alexandria database"}, "values": {"band_gap_eV": 0.0, "band_gap_with_spin_orbit_eV": 0.0}, "ground_state": {"method": "r²SCAN+rVV10", "program": "dft", "energy_above_hull_meV_per_atom": 94, "band_gap_eV": 0.0, "band_gap_with_spin_orbit_eV": 0.0, "magnetic_order": "none"}, "notes_on_the_results": {"notes": ["The valence and conduction bands overlap, by at least 0.07 eV.", "When HSE06 is made self-consistent with spin–orbit coupling, any gap is still under 0.05 eV.", "The remaining notes are on the crystal's structure and ground state.", "Another structure of this formula, one from the Materials Project in space group P3m1 too but with its atoms arranged differently, lies 35 meV per atom below the crystal.", "The ground state's bands, in r²SCAN+rVV10, touch or overlap only slightly, and that functional can close a real gap."]}, "run_times": {"this_property": ["HSE06 single point with band energies (12 atoms, 64 k-points, bands at 4 k-points): 52 s on 16 vCPUs (AMD EPYC).", "HSE06 single point (12 atoms, 64 k-points): 26 s on 16 vCPUs (AMD EPYC).", "HSE06+SOC single point with band energies (12 atoms, 64 k-points, bands at 2 k-points): 4.9 min on 32 vCPUs (AMD EPYC).", "Together these used 3.0 vCPU-hours."]}}